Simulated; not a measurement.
{"step": "cyclo[C(CH3)(Si)CHCHCHCH]* → (MeCp)* + Si*", "abbreviations": {"MeCp": "methylcyclopentadienyl, C6H7"}, "face": "ZrSi₂(021)", "about": "Part of a network of reactions for the thermal atomic layer deposition of ZrSi2 on itself. The slab was cut from the crystal at rev-vdW-DF2's lattice (a = 3.698, b = 14.789, c = 3.674 Å), and is 8.9 Å thick, with its lowest 56% of atoms held and Si outermost. In rev-vdW-DF2 it had the lowest surface energy, by only 2.8%, of 36 endings of 9 low-index faces that aren't polar, each in its smallest cell, at chemical potentials midway between those of the film's equilibria with its two neighbouring solids. In rev-vdW-DF2's tests of this slab with Cl, CO and an adatom, a finer k-mesh than the energies' moved an energy of adsorption by up to 0.02 eV (1.3%), a wider cell (where the site was the same) by 0.03 eV (2.3%), and more held layers by 0.10 eV (7.1%), where the percentages are of those energies' mean size. By rev-vdW-DF2's static energies this ending would take up more Si even at the film's Si-poor limit, so a lone fragment here binds to a face that would probably be partly covered.", "method": "Plane-wave PAW DFT in our DFT code. rev-vdW-DF2 made the structures and vibrations, from starts that learned potentials proposed, and r²SCAN+rVV10, optB88-vdW and RPBE are single points on those structures. optB88-vdW is close kin to rev-vdW-DF2, so their agreement shows little, and RPBE has no dispersion, so it binds large fragments too weakly. A star marks what is adsorbed. Each fragment is alone in its cell on a clean face, where a film that grows is crowded and rough. Energies are electronic, with no zero-point energy unless they say so. The slab is Zr18Si36, with its lowest 30 atoms held, in a cell of 0.92 nm² by 27.5 Å, with a dipole correction. Its k-mesh is 2×2 shifted for structures and 3×3 for energies, which are extrapolated from a Gaussian smearing of 0.2 eV. Each energy had a search for lower electronic states. rev-vdW-DF2's also tested for a magnet, and the other methods have spin only where it found one. Wavenumbers are with the slab held still, so by the reduced mass the stretch of a bond to one of its atoms is too low, by up to about half where that atom is much the lighter. Reactants and products are each at their lowest found, and apart, from runs that aren't among those timed here. Atoms count as bonded within 1.22 times the sum of their covalent radii plus 0.1 Å, and hollows of different stacking aren't told apart.", "search": "The learned potential PET-MAD began 18 scans and 40 guesses with the bonds half made, and refined the lowest, which it also tried at 24 other places. Another learned potential climbed from 32 copies of the lowest tops. DFT tried 2 of the lowest paths, and a lower one may exist. Moves between sites and conformers are taken to be faster than the step. One calculator jumped between all these structures, which is the likely cause of any warning on its trajectory's energy.", "known_errors": ["Against 15 barriers of small molecules on Ru, Rh, Ir and NiAl, derived from measurements (three are those of functionals that match molecular beams, one of them RPBE), the mean absolute error was 0.41 eV (46% of the mean size) in rev-vdW-DF2, 0.50 (55%) in r²SCAN+rVV10, 0.35 (39%) in optB88-vdW and 0.16 (18%) in RPBE. On average rev-vdW-DF2 put the 7 from the gas 0.56 eV (77%) too low, the 5 splittings on the surface 0.29 eV (31%) too low and the 3 recombinations 0.28 eV (22%) too high. In rev-vdW-DF2, 29 differences between them of over 0.2 eV (0.87 on average) were 58% off, and 86% had the right sign. So rev-vdW-DF2 missed our pass mark (0.2 eV and 25%, with differences under 50% off and 85% right in sign). RPBE met it. Trends between faces are barely tested. No measured case had a halogen, a precursor or a large ligand, or was on Mo or a silicide.", "A random 162 steps were searched again on PET-MAD alone, about three times as hard and from another seed. In rev-vdW-DF2 its top was over 0.1 eV lower (about 14% of a typical barrier) in 24, and that much higher in 11. Only 10 of the lower ones were converged saddles that lead to the products, and those were at most 0.5 eV lower.", "As a test of the program alone, VASP made r²SCAN+rVV10 single points on the same structures for 1099 steps of smaller fragments without spin. Its barriers differed from our DFT code's by a mean 0.004 eV (0.6% of their mean size), and by at most 0.03."], "outcome": "The top is a saddle that was converged on DFT's forces, with a negative curvature along its mode. DFT relaxations from its two sides gave the structures before and after it. Those could stop at 0.05 eV/Å, so either may be a shelf and no true minimum.", "top_above_the_reactants_eV": {"rev-vdW-DF2": 0.23, "r²SCAN+rVV10": 0.28, "optB88-vdW": 0.28, "RPBE": 0.42, "range": "0.19 eV, 63% of their mean size (0.05 eV without RPBE)"}, "reaction_energy_eV": {"rev-vdW-DF2": -0.3, "r²SCAN+rVV10": -0.36, "optB88-vdW": -0.34, "RPBE": 0.0, "range": "0.36 eV, 144% of their mean size (0.06 eV without RPBE)", "signs": "too near zero to tell"}, "rates": {"about": "By transition-state theory, at kT/h over the highest in free energy of the top and the two sides, with no tunnelling, diffusion or count of equivalent paths. Where two fragments meet, a constant is per site, and is to be multiplied by both coverages. The adsorbate's atoms vibrate harmonically on a rigid slab, with imaginary modes and those under 50 cm⁻¹ raised to that, which understates the entropy of what is loosely bound.", "°C": [200, 300, 400], "forward": {"rev-vdW-DF2_zero_point_change_to_the_top_eV": -0.02, "rev-vdW-DF2_prefactor_over_the_top_at_300_°C_per_s": "1.3e+12", "log10_rate_constant_per_s": {"rev-vdW-DF2": [9.9, 10.3, 10.6], "r²SCAN+rVV10": [9.3, 9.8, 10.2], "optB88-vdW": [9.4, 9.9, 10.2], "RPBE": [7.8, 8.6, 9.1], "range": [2.1, 1.7, 1.5], "range_without_RPBE": [0.6, 0.5, 0.4]}}, "backward": {"rev-vdW-DF2_zero_point_change_to_the_top_eV": 0.0, "rev-vdW-DF2_prefactor_over_the_top_at_300_°C_per_s": "2.8e+12", "log10_rate_constant_per_s": {"rev-vdW-DF2": [6.8, 7.8, 8.5], "r²SCAN+rVV10": [5.7, 6.9, 7.7], "optB88-vdW": [5.9, 7.0, 7.9], "RPBE": [7.9, 8.7, 9.3], "range": [2.2, 1.8, 1.6], "range_without_RPBE": [1.1, 0.9, 0.8]}}}, "in_rev-vdW-DF2": {"apart": {"cyclo[C(CH3)(Si)CHCHCHCH]*": "Si to 3 Si and 2 Zr", "(MeCp)*": "C to 1 Zr; C to 1 Si", "Si*": "Si to 2 Si and 2 Zr"}, "along_the_path": {"before": {"eV_against_the_top_on_the_structures_mesh": -0.24, "parting_C5–Si6_Å": 2.01, "bonded": "Si to 3 Si and 2 Zr"}, "top": {"eV_against_the_top_on_the_structures_mesh": 0.0, "parting_C5–Si6_Å": 2.37, "bonded": "Si to 3 Si and 3 Zr; C to 1 Si"}, "after": {"eV_against_the_top_on_the_structures_mesh": -0.06, "parting_C5–Si6_Å": 2.8, "bonded": "Si to 3 Si and 3 Zr; C to 1 Si"}}, "at_the_top": {"bonds_to_the_slab_Å": {"Si6–Si(s)": [2.34, 2.36, 2.49], "Si6–Zr(s)": [2.84, 2.9, 3.32], "C11–Si(s)": [2.33]}, "own_bonds_Å": {"C1–C5": 1.5, "C5–Si6": 2.37, "C5–C7": 1.45, "C7–C9": 1.39, "C9–C11": 1.45, "C5–C13": 1.42, "C11–C13": 1.43}, "bader_charge_e": -0.41, "bader_charges_e": {"C1": 0.03, "C5": -0.16, "Si6": -0.06, "C7": -0.1, "C9": -0.08, "C11": -0.21, "C13": -0.07}, "work_function_eV": {"clean": 4.95, "with_it": 4.14}, "d_band_centre_of_the_bonded_atoms_when_clean_eV": 1.3, "largest_move_of_a_slab_atom_Å": 0.29, "wavenumbers_cm-1": "46i 36 84 107 132 165 182 207 249 281 317 353 537 552 615 732 772 817 828 867 898 959 997 1003 1024 1047 1214 1222 1321 1329 1365 1414 1428 1438 1467 2931 2985 3014 3104 3116 3119 3132", "structure_Å": "C1 0.00 0.00 3.23; H2 -0.26 -0.01 4.31; H3 1.08 0.18 3.15; H4 -0.52 0.86 2.78; C5 -0.40 -1.30 2.59; Si6 0.19 -0.97 0.32; C7 -1.77 -1.68 2.29; H8 -2.63 -1.01 2.34; C9 -1.79 -3.03 1.96; H10 -2.67 -3.62 1.70; C11 -0.43 -3.53 2.00; H12 -0.17 -4.59 2.05; C13 0.38 -2.47 2.49; H14 1.46 -2.53 2.69; Si(s) 0.31 -1.01 -2.16; Zr(s) 2.59 -2.60 -1.30; Zr(s) -2.26 -1.51 -1.00; Zr(s) -0.26 1.53 -1.08; Si(s) -0.05 -3.24 -0.28; Si(s) 2.14 0.07 -0.45"}}, "run_times": ["a search for a fragment's poses with the learned potential PET-MAD (68 atoms): 398 s on 16 vCPUs (Intel Xeon).", "a search for a step's saddles with the learned potential PET-MAD (68 atoms): 2,371 s on 16 vCPUs (Intel Xeon).", "rev-vdW-DF2 search for a saddle and its ends in our DFT code, with the learned potential PET-MAD choosing the steps, 2 runs (68 atoms): 241 to 291 s each on 16 vCPUs (AMD EPYC).", "rev-vdW-DF2 relaxation of a slab in our DFT code (54 atoms): 18 s on 16 vCPUs (AMD EPYC).", "rev-vdW-DF2 single point on a slab in our DFT code, with a search for lower electronic states, 3 runs (54 to 68 atoms): 10 to 330 s each on 16 vCPUs (AMD EPYC, Intel Xeon).", "r²SCAN+rVV10 single point on a slab in our DFT code, with a search for lower electronic states, 2 runs (54 to 68 atoms): 59 to 227 s each on 16 vCPUs (AMD EPYC, Intel Xeon).", "optB88-vdW single point on a slab in our DFT code, with a search for lower electronic states, 2 runs (54 to 68 atoms): 41 to 75 s each on 16 vCPUs (Intel Xeon).", "RPBE single point on a slab in our DFT code, with a search for lower electronic states, 2 runs (54 to 68 atoms): 16 to 42 s each on 16 vCPUs (AMD EPYC, Intel Xeon).", "searches for saddles and their ends with a learned potential, and not DFT (68 atoms): 18 s on one shared H100.", "rev-vdW-DF2 force constants of an adsorbate by finite differences in our DFT code, 3 runs (68 atoms): 203 to 270 s each on 16 vCPUs (AMD EPYC)."]}